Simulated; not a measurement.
{"formula": "LiPr2IrO6", "space_group": "P2_1/c", "property": "band gap and magnetic moments under pressure", "method": {"name": "r²SCAN, from cells of slightly less and more volume with the shape and atoms relaxed, at 0 K", "program": "our DFT code", "known_error": "In our tests of r²SCAN on nine mostly stiff crystals without moments, the gap's dE/d ln V was on average 1.0 eV from the measured one and its dE/dP 7 meV per GPa, though a soft crystal's error per GPa can be many times that, and those tests say nothing of a magnet's slopes; none of those tests used our PAW files with 4f in the core."}, "notes": ["With 4f held in the core, the band edges are those of the other electrons, and the real crystal may have a 4f level between them.", "The slopes leave out spin–orbit coupling, which can change them.", "The remaining notes are on the crystal's structure and ground state.", "Pr is calculated as trivalent, with its 4f electrons held in the core, so their moment and levels are left out. Its PAW file is pslibrary's, regenerated with an added f projector that was set by agreement with VASP.", "Pr's filled 4f level can really lie above the anions' bands, and narrow the gap greatly.", "The ground state's values with spin–orbit coupling are our DFT code's without it, plus the changes that VASP finds in r²SCAN, since our DFT code can't add it with our PAW files that hold 4f electrons in the core.", "The magnetic orders were compared without spin–orbit coupling, which is strong on Ir, and can change which is lowest.", "r²SCAN can choose the wrong magnetic order, or give one to a crystal that really has none."], "caution": "Some of these results are doubtful; see the notes after them.", "values": {"gap_slope_with_pressure_meV_per_GPa": -3.7, "gap_slope_with_log_volume_eV": 0.41, "least_direct_gap_slope_with_log_volume_eV": 0.41, "log_moment_slope_with_log_volume": 0.23, "hydrostatic_bulk_modulus_GPa": 113}, "structure": {"cell": {"a": 5.446, "b": 5.708, "c": 9.432, "beta": 123.65}, "sites": [["Li", "2a", 0, 0, 0], ["Pr", "4e", 0.2316, 0.0639, 0.7459], ["Ir", "2d", 0.5, 0, 0.5], ["O", "4e", 0.1586, 0.1942, 0.4537], ["O", "4e", 0.2726, 0.7183, 0.4558], ["O", "4e", 0.3367, 0.0221, 0.2524]], "relaxed_in": "r²SCAN", "starting_structure": "a measured one from the Crystallography Open Database"}, "ground_state": {"method": "r²SCAN", "program": "our DFT code", "energy_above_hull_meV_per_atom": 0, "band_gap_eV": 0.35, "band_gap_with_spin_orbit_eV": 0.37, "magnetic_order_without_4f_moments": "antiferromagnetic"}, "notes_on_the_results": {"notes": ["With 1% less and more volume (steps of 0.01 in ln V), and the shape and atoms relaxed, in the same magnetic order, the pressure changes by +1.14 and −1.12 GPa, which is a bulk modulus of 113 GPa. Each 1% of volume changes a by 0.23%, b by 0.60% and c by 0.18%, and the angles too.", "The r²SCAN gap changes by −5 meV when squeezed and by +4 meV when stretched, so dE/d ln V is 0.41 eV and dE/dP is −3.7 meV per GPa.", "The gap stays direct, so the least direct gap has nearly the same slope.", "The integral of the spin density's size, which is 0.20 μB per atom, changes by −0.23% when squeezed and by +0.22% when stretched, so d ln m/d ln V is 0.23.", "A slope of under 1 eV in the volume is within the method's error, so even its sign is unsure.", "The remaining notes are on the crystal's structure and ground state.", "The ground state's band edges weren't searched for again with spin–orbit coupling, so its gap with that may be too wide.", "Without a U, the gap in r²SCAN of a compound with moments on an open d shell can be several times too narrow.", "By the formula's charges, its Ir has four 5d electrons, and in an octahedron spin–orbit coupling usually leaves such an ion with no moment (J = 0). So the real crystal may well have no moments on Ir, and no order of them. In our tests K₂OsBr₆ and Ba₂YIrO₆ kept their moments even with the coupling, though both are really non-magnetic (Warzanowski et al., doi:10.1103/PhysRevB.108.125120, 2023; and Hammerath et al., arXiv:1707.06027, 2017)."]}, "run_times": {"this_property": ["Our DFT code, r²SCAN relaxation in a fixed cell, 9 runs (40 atoms, 80 k-points, spin-polarised): from 70 s (1 step) to 3.3 min (6 steps) on 16 vCPUs (AMD EPYC), summing to 19 min.", "Our DFT code, r²SCAN single point with band energies, 3 runs (40 atoms, 80 k-points, spin-polarised): from 82 s (bands at 33 k-points) to 2.2 min (bands at 68 k-points) on 16 vCPUs (AMD EPYC), summing to 5.0 min.", "Together these used 6.5 vCPU-hours."]}}